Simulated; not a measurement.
{"series": "GaN with 6 X on cation sites and 6 Ge on cation sites, in a cell of 48 formula units, stress-free", "what_changes": "the element X", "about": "These values are gathered from the members' own records, and the series may have further members that aren't given here. A pair of members is compared in the methods that have both. The methods disagree on it if two put it in opposite orders, each by more than any stated margin, and it's otherwise too close to tell if one is within that margin. Signs are counted likewise. A percentage is null where the mean size is within the margin. Agreement between methods doesn't show that they're right.", "quantities": [{"quantity": "the rock salt phase's energy over the wurtzite phase's, in meV per formula unit", "methods_and_checks": ["DFT, from structures that the learned potential PET-MAD proposed. Each semilocal functional has its own relaxations, and any other method is a single point on those of r²SCAN+rVV10. Rock salt's cations are always quasi-random. The nearest checks against measurements follow, for r²SCAN+rVV10. The dopant's share past which rock salt is lower than wurtzite, against where it first appears in films: 33% off on 4 values (mark 25%). This missed our marks. It's 49% against 35 to 40% in AlScN, 37% against 58% in ZnMgO, and 19% against 30% in AlCrN."], "members": [{"member": "Be", "r²SCAN+rVV10": 865.5, "r²SCAN": 907.9, "PBEsol": 818.3, "LDA": 836.5, "HSE06": 912.4}, {"member": "Mg", "r²SCAN+rVV10": 701.6, "r²SCAN": 755.4, "PBEsol": 662.7, "LDA": 672.2, "HSE06": 764.7}, {"member": "Ca", "note": "Its own record lists a doubt. In r²SCAN, the rock salt phase distorted past our own limit of 0.40 Å rms. In PBEsol, the rock salt phase distorted past our own limit of 0.40 Å rms. In LDA, the rock salt phase distorted past our own limit of 0.40 Å rms.", "r²SCAN+rVV10": 644.9, "HSE06": 701.5}, {"member": "Sr", "note": "No value, as the rock salt phase distorted past our own limit of 0.40 Å rms."}, {"member": "Zn", "r²SCAN+rVV10": 812.3, "r²SCAN": 867.1, "PBEsol": 777.7, "LDA": 795.5, "HSE06": 874.8}], "agreement": {"margin": 2.0, "all methods": {"on_each_member's_sign": {"agree": 4, "disagree": 0}, "on_each_pair's_order": {"agree": 6, "disagree": 0}}, "HSE06 against r²SCAN+rVV10": {"on_each_member's_sign": {"agree": 4, "disagree": 0}, "on_each_pair's_order": {"agree": 6, "disagree": 0}, "mean_difference": 57.3, "mean_absolute_difference_as_percent_of_the_mean_size": 7.6, "mean_absolute_difference_in_changes_between_members_as_percent_of_their_mean_size": 7.1}, "r²SCAN against r²SCAN+rVV10": {"on_each_member's_sign": {"agree": 3, "disagree": 0}, "on_each_pair's_order": {"agree": 3, "disagree": 0}, "mean_difference": 50.3, "mean_absolute_difference_as_percent_of_the_mean_size": 6.3, "mean_absolute_difference_in_changes_between_members_as_percent_of_their_mean_size": 7.6}, "PBEsol against r²SCAN+rVV10": {"on_each_member's_sign": {"agree": 3, "disagree": 0}, "on_each_pair's_order": {"agree": 3, "disagree": 0}, "mean_difference": -40.2, "mean_absolute_difference_as_percent_of_the_mean_size": 5.1, "mean_absolute_difference_in_changes_between_members_as_percent_of_their_mean_size": 7.7}, "LDA against r²SCAN+rVV10": {"on_each_member's_sign": {"agree": 3, "disagree": 0}, "on_each_pair's_order": {"agree": 3, "disagree": 0}, "mean_difference": -25.1, "mean_absolute_difference_as_percent_of_the_mean_size": 3.2, "mean_absolute_difference_in_changes_between_members_as_percent_of_their_mean_size": 7.7}}}, {"quantity": "the wurtzite phase's gap, in eV", "methods_and_checks": ["DFT, from structures that the learned potential PET-MAD proposed. Each semilocal functional has its own relaxations, and any other method is a single point on those of r²SCAN+rVV10. The gap counts a defect's level. The nearest checks against measurements follow. The HSE06 gap, against AlScN, AlBN, AlYN and ZnMgO films: 12% off on 13 values (mark 10%); the changes are 39% off; 7 of 8 go the right way. This missed our marks."], "members": [{"member": "Be", "r²SCAN+rVV10": 2.04, "r²SCAN": 2.04, "PBEsol": 1.57, "LDA": 1.76, "HSE06": 2.91}, {"member": "Mg", "r²SCAN+rVV10": 1.69, "r²SCAN": 1.69, "PBEsol": 1.22, "LDA": 1.42, "HSE06": 2.59}, {"member": "Ca", "r²SCAN+rVV10": 1.33, "r²SCAN": 1.31, "PBEsol": 0.93, "LDA": 1.13, "HSE06": 2.21}, {"member": "Sr", "r²SCAN+rVV10": 0.92, "r²SCAN": 0.91, "PBEsol": 0.57, "LDA": 0.73, "HSE06": 1.78}, {"member": "Zn", "r²SCAN+rVV10": 1.31, "r²SCAN": 1.31, "PBEsol": 0.89, "LDA": 1.07, "HSE06": 2.25}], "agreement": {"margin": 0.03, "all methods": {"on_each_member's_sign": {"agree": 5, "disagree": 0}, "on_each_pair's_order": {"agree": 9, "disagree": 1}}, "r²SCAN against r²SCAN+rVV10": {"on_each_member's_sign": {"agree": 5, "disagree": 0}, "on_each_pair's_order": {"agree": 9, "disagree": 0, "too_close_to_tell": 1}, "mean_difference": -0.006, "mean_absolute_difference_as_percent_of_the_mean_size": 0.4, "mean_absolute_difference_in_changes_between_members_as_percent_of_their_mean_size": 1.9}, "PBEsol against r²SCAN+rVV10": {"on_each_member's_sign": {"agree": 5, "disagree": 0}, "on_each_pair's_order": {"agree": 9, "disagree": 0, "too_close_to_tell": 1}, "mean_difference": -0.422, "mean_absolute_difference_as_percent_of_the_mean_size": 28.9, "mean_absolute_difference_in_changes_between_members_as_percent_of_their_mean_size": 11.8}, "LDA against r²SCAN+rVV10": {"on_each_member's_sign": {"agree": 5, "disagree": 0}, "on_each_pair's_order": {"agree": 9, "disagree": 0, "too_close_to_tell": 1}, "mean_difference": -0.236, "mean_absolute_difference_as_percent_of_the_mean_size": 16.2, "mean_absolute_difference_in_changes_between_members_as_percent_of_their_mean_size": 9.5}, "HSE06 against r²SCAN+rVV10": {"on_each_member's_sign": {"agree": 5, "disagree": 0}, "on_each_pair's_order": {"agree": 9, "disagree": 0, "too_close_to_tell": 1}, "mean_difference": 0.89, "mean_absolute_difference_as_percent_of_the_mean_size": 61.0, "mean_absolute_difference_in_changes_between_members_as_percent_of_their_mean_size": 7.3}}}, {"quantity": "the barrier to uniform reversal by the layered hexagonal structure, in meV per formula unit", "methods_and_checks": ["DFT, from structures that the learned potential PET-MAD proposed. Each semilocal functional has its own relaxations, and any other method is a single point on those of r²SCAN+rVV10. A barrier is its top over the starting state, so it leaves out the larger climb from any lower structure on the way. Barriers have no measured values. The nearest checks against measurements follow, for r²SCAN+rVV10. The steepest slope of a uniform reversal's energy against its polarisation, in stress-free cells, against alloy films' coercive fields: 4.0 times as large on 9 values (mark 50%). This missed our marks. In clamped AlScN it's 6 times. Films switch by nuclei and moving walls. That slope's relative changes, against those of coercive fields: the changes are 39% off; 12 of 14 go the right way. This met our marks."], "members": [{"member": "Be", "r²SCAN+rVV10": 458.9, "r²SCAN": 460.8, "PBEsol": 435.3, "LDA": 452.3, "HSE06": 456.1}, {"member": "Mg", "r²SCAN+rVV10": 414.3, "r²SCAN": 422.6, "PBEsol": 391.0, "LDA": 403.8, "HSE06": 419.5}, {"member": "Ca", "r²SCAN+rVV10": 398.8, "r²SCAN": 408.0, "PBEsol": 370.3, "LDA": 380.2, "HSE06": 408.9}, {"member": "Sr", "r²SCAN+rVV10": 432.9, "r²SCAN": 433.5, "PBEsol": 401.3, "LDA": 415.7, "HSE06": 438.9}, {"member": "Zn", "r²SCAN+rVV10": 451.5, "r²SCAN": 457.7, "PBEsol": 426.5, "LDA": 443.2, "HSE06": 453.7}], "agreement": {"margin": 2.0, "all methods": {"on_each_member's_sign": {"agree": 5, "disagree": 0}, "on_each_pair's_order": {"agree": 10, "disagree": 0}}, "r²SCAN against r²SCAN+rVV10": {"on_each_member's_sign": {"agree": 5, "disagree": 0}, "on_each_pair's_order": {"agree": 10, "disagree": 0}, "mean_difference": 5.24, "mean_absolute_difference_as_percent_of_the_mean_size": 1.2, "mean_absolute_difference_in_changes_between_members_as_percent_of_their_mean_size": 15.0}, "PBEsol against r²SCAN+rVV10": {"on_each_member's_sign": {"agree": 5, "disagree": 0}, "on_each_pair's_order": {"agree": 10, "disagree": 0}, "mean_difference": -26.4, "mean_absolute_difference_as_percent_of_the_mean_size": 6.1, "mean_absolute_difference_in_changes_between_members_as_percent_of_their_mean_size": 13.7}, "LDA against r²SCAN+rVV10": {"on_each_member's_sign": {"agree": 5, "disagree": 0}, "on_each_pair's_order": {"agree": 10, "disagree": 0}, "mean_difference": -12.2, "mean_absolute_difference_as_percent_of_the_mean_size": 2.8, "mean_absolute_difference_in_changes_between_members_as_percent_of_their_mean_size": 20.9}, "HSE06 against r²SCAN+rVV10": {"on_each_member's_sign": {"agree": 5, "disagree": 0}, "on_each_pair's_order": {"agree": 10, "disagree": 0}, "mean_difference": 4.14, "mean_absolute_difference_as_percent_of_the_mean_size": 1.2, "mean_absolute_difference_in_changes_between_members_as_percent_of_their_mean_size": 18.8}}}, {"quantity": "the barrier on the lowest free path found, in meV per formula unit", "methods_and_checks": ["DFT, from structures that the learned potential PET-MAD proposed. Each semilocal functional has its own relaxations, and any other method is a single point on those of r²SCAN+rVV10. A barrier is its top over the starting state, so it leaves out the larger climb from any lower structure on the way. On a free path the rows of atoms needn't reverse in step, so its barrier depends on the cell's size. The main method is r²SCAN+rVV10. The other methods have only the saddle that is highest in the main one. Barriers have no measured values. The nearest checks against measurements follow, for r²SCAN+rVV10. The steepest slope of a uniform reversal's energy against its polarisation, in stress-free cells, against alloy films' coercive fields: 4.0 times as large on 9 values (mark 50%). This missed our marks. In clamped AlScN it's 6 times. Films switch by nuclei and moving walls. That slope's relative changes, against those of coercive fields: the changes are 39% off; 12 of 14 go the right way. This met our marks."], "members": [{"member": "Be", "r²SCAN+rVV10": 101.5, "r²SCAN": 95.4, "PBEsol": 95.6, "LDA": 102.4, "HSE06": 92.1}, {"member": "Mg", "r²SCAN+rVV10": 104.9, "r²SCAN": 99.5, "PBEsol": 98.0, "LDA": 104.6, "HSE06": 96.1}, {"member": "Ca", "r²SCAN+rVV10": 83.3, "r²SCAN": 78.9, "PBEsol": 77.3, "LDA": 82.1, "HSE06": 75.9}, {"member": "Sr", "r²SCAN+rVV10": 93.6, "r²SCAN": 89.2, "PBEsol": 88.0, "LDA": 93.3, "HSE06": 87.2}, {"member": "Zn", "r²SCAN+rVV10": 110.7, "r²SCAN": 104.5, "PBEsol": 103.7, "LDA": 111.3, "HSE06": 100.5}], "agreement": {"margin": 2.0, "all methods": {"on_each_member's_sign": {"agree": 5, "disagree": 0}, "on_each_pair's_order": {"agree": 10, "disagree": 0}}, "r²SCAN against r²SCAN+rVV10": {"on_each_member's_sign": {"agree": 5, "disagree": 0}, "on_each_pair's_order": {"agree": 10, "disagree": 0}, "mean_difference": -5.3, "mean_absolute_difference_as_percent_of_the_mean_size": 5.4, "mean_absolute_difference_in_changes_between_members_as_percent_of_their_mean_size": 8.0}, "PBEsol against r²SCAN+rVV10": {"on_each_member's_sign": {"agree": 5, "disagree": 0}, "on_each_pair's_order": {"agree": 10, "disagree": 0}, "mean_difference": -6.28, "mean_absolute_difference_as_percent_of_the_mean_size": 6.4, "mean_absolute_difference_in_changes_between_members_as_percent_of_their_mean_size": 5.7}, "LDA against r²SCAN+rVV10": {"on_each_member's_sign": {"agree": 5, "disagree": 0}, "on_each_pair's_order": {"agree": 10, "disagree": 0}, "mean_difference": -0.06, "mean_absolute_difference_as_percent_of_the_mean_size": 0.7, "mean_absolute_difference_in_changes_between_members_as_percent_of_their_mean_size": 7.7}, "HSE06 against r²SCAN+rVV10": {"on_each_member's_sign": {"agree": 5, "disagree": 0}, "on_each_pair's_order": {"agree": 10, "disagree": 0}, "mean_difference": -8.44, "mean_absolute_difference_as_percent_of_the_mean_size": 8.5, "mean_absolute_difference_in_changes_between_members_as_percent_of_their_mean_size": 14.5}}}, {"quantity": "the polarisation that reverses by the layered hexagonal structure, in μC/cm²", "methods_and_checks": ["DFT, from structures that the learned potential PET-MAD proposed. Each semilocal functional has its own relaxations, and any other method is a single point on those of r²SCAN+rVV10. The nearest checks against measurements follow, for r²SCAN+rVV10. The polarisation, against the remanent one of AlScN, AlBN, AlYN, AlGdN, GaScN and ZnMgO films: 7% off on 15 values (mark 10%); the changes are 37% off; 6 of 6 go the right way. This met our marks."], "members": [{"member": "Be", "r²SCAN+rVV10": 138.2, "r²SCAN": 137.5, "PBEsol": 137.8, "LDA": 140.6}, {"member": "Mg", "r²SCAN+rVV10": 132.6, "r²SCAN": 132.0, "PBEsol": 132.1, "LDA": 134.8}, {"member": "Ca", "r²SCAN+rVV10": 127.7, "r²SCAN": 127.0, "PBEsol": 127.3, "LDA": 129.9}, {"member": "Sr", "r²SCAN+rVV10": 126.2, "r²SCAN": 125.5, "PBEsol": 125.7, "LDA": 128.3}, {"member": "Zn", "r²SCAN+rVV10": 134.3, "r²SCAN": 133.6, "PBEsol": 133.9, "LDA": 136.7}], "agreement": {"margin": 0.3, "all methods": {"on_each_member's_sign": {"agree": 5, "disagree": 0}, "on_each_pair's_order": {"agree": 10, "disagree": 0}}, "r²SCAN against r²SCAN+rVV10": {"on_each_member's_sign": {"agree": 5, "disagree": 0}, "on_each_pair's_order": {"agree": 10, "disagree": 0}, "mean_difference": -0.68, "mean_absolute_difference_as_percent_of_the_mean_size": 0.5, "mean_absolute_difference_in_changes_between_members_as_percent_of_their_mean_size": 0.7}, "PBEsol against r²SCAN+rVV10": {"on_each_member's_sign": {"agree": 5, "disagree": 0}, "on_each_pair's_order": {"agree": 10, "disagree": 0}, "mean_difference": -0.44, "mean_absolute_difference_as_percent_of_the_mean_size": 0.3, "mean_absolute_difference_in_changes_between_members_as_percent_of_their_mean_size": 1.0}, "LDA against r²SCAN+rVV10": {"on_each_member's_sign": {"agree": 5, "disagree": 0}, "on_each_pair's_order": {"agree": 10, "disagree": 0}, "mean_difference": 2.26, "mean_absolute_difference_as_percent_of_the_mean_size": 1.7, "mean_absolute_difference_in_changes_between_members_as_percent_of_their_mean_size": 2.6}}}]}